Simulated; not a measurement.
{"formula": "PrMgNi4H4", "space_group": "Pmn2_1", "property": "relaxed structure and formation energy", "method": {"name": "r²SCAN", "program": "our DFT code", "known_error": "On magnetic metals in our tests, it missed measured formation enthalpies by 0.08 eV per atom and volumes by 2% on average. Its competing phases and elements may have used any of our builds. Put on one zero, their energies agreed within 0.13 meV per atom in nine of ten, but about one magnetic run in fifty ended in another state."}, "notes": ["A learned potential took the relaxation's first steps, and DFT finished it. No distortion of lower symmetry was looked for, except any that an order of spins or orbitals brings, so the crystal may be unstable against one.", "The hull is built from a list of measured and predicted phases of these elements, in the same method. Most of those were relaxed by a learned potential and then loosely by DFT, which in a few left the potential's cell as it was.", "The states at the Fermi level are averaged over about 0.1 eV.", "The formation energy leaves out zero-point energy, which matters with so much hydrogen.", "A label such as Ni1 counts that element's sites, in the structure's order.", "Our list of phases has no other structure of this formula, so none was compared.", "Pr is calculated as trivalent, with its 4f electrons held in the core, so their moment and levels are left out. Its PAW file is pslibrary's, regenerated with an added f projector that was set by agreement with VASP.", "Holding 4f in the core leaves false steps in formation energy from one lanthanide to the next. The energy above the hull mostly cancels these steps. A frozen 4f shell overstates the lanthanides' contraction."], "caution": "Some of these results are doubtful; see the notes after them.", "structure": {"cell": {"a": 5.068, "b": 5.453, "c": 7.35}, "sites": [["Pr", "2a", 0, 0.2056, 0], ["Mg", "2a", 0, 0.6872, 0.2224], ["Ni", "2a", 0, 0.0535, 0.6195], ["Ni", "2a", 0, 0.5061, 0.6025], ["Ni", "4b", 0.242, 0.2727, 0.3797], ["H", "2a", 0, 0.5702, 0.8199], ["H", "2a", 0, 0.779, 0.5104], ["H", "4b", 0.2533, 0.0143, 0.2552]], "relaxed_in": "r²SCAN", "before_relaxation": {"source": "a calculated one from the Open Quantum Materials Database", "space_group": "Pmn2_1", "cell": {"a": 5.057, "b": 5.453, "c": 7.37}, "sites": [["Pr", "2a", 0, 0.2056, 0], ["Mg", "2a", 0, 0.685, 0.2227], ["Ni", "2a", 0, 0.0497, 0.6217], ["Ni", "2a", 0, 0.5053, 0.6024], ["Ni", "4b", 0.2435, 0.2708, 0.3794], ["H", "2a", 0, 0.5617, 0.8235], ["H", "2a", 0, 0.7797, 0.5085], ["H", "4b", 0.2455, 0.0095, 0.2573]]}}, "values": {"formation_energy_eV_per_atom": -0.282, "energy_above_hull_meV_per_atom": 84, "band_gap_eV": 0.0, "states_at_fermi_level_per_eV_per_atom": 0.2, "unenhanced_sommerfeld_coefficient_mJ_per_K2_per_mol_of_atoms": 0.47, "density_g_per_cm3": 6.61, "volume_Å3_per_atom": 10.16, "magnetic_order_without_4f_moments": "antiferromagnetic", "kind_of_order_is_decided_in_this_method": true, "net_moment_without_4f_moments_μB_per_formula_unit": 0.0, "dimensions_of_bonding": 3, "is_polar": true, "nearest_neighbours_Å": {"Ni–H": 1.62, "Mg–H": 2.17, "Pr–H": 2.39}, "neighbours": {"Pr": "7 H (1 at 2.39, 4 at 2.50 and 2 at 2.54 Å), 12 Ni at 2.92 to 3.35 Å and 4 Mg (1 at 3.09, 1 at 3.27 and 2 at 3.31 Å)", "Mg": "3 H (1 at 2.17 and 2 at 2.21 Å), 9 Ni at 2.82 to 3.00 Å and 4 Pr (1 at 3.09, 1 at 3.27 and 2 at 3.31 Å)", "Ni1": "3 H (2 at 1.64 and 1 at 1.70 Å), 3 Ni (2 at 2.46 and 1 at 2.47 Å), 3 Pr (1 at 2.92 and 2 at 3.03 Å) and 2 Mg at 3.00 Å [3 more Ni at 2.92 to 2.99 Å]", "Ni2": "2 H at 1.63 and 1.64 Å (102° apart), 6 Ni at 2.41 to 2.99 Å, 3 Mg (2 at 2.88 and 1 at 2.96 Å) and 3 Pr (2 at 3.08 and 1 at 3.35 Å)", "Ni3": "2 H at 1.62 and 1.68 Å (106° apart), 6 Ni at 2.41 to 2.92 Å, 2 Mg at 2.82 and 2.85 Å and 3 Pr (1 at 3.05, 1 at 3.07 and 1 at 3.25 Å)", "H1": "3 Ni (2 at 1.62 and 1 at 1.64 Å) and 1 Pr at 2.39 Å", "H2 and H3": "2 Ni at 1.63 to 1.70 Å (123 to 127° apart), 1 Mg at 2.17 to 2.21 Å and 2 Pr at 2.50 to 2.54 Å"}, "lowest_mixture_of_other_formulas": [{"formula": "PrNiH4", "space_group": "Cmcm", "share_of_atoms": 0.6, "formation_energy_eV_per_atom": -0.525, "structure_is_from": "OQMD"}, {"formula": "MgNi2", "space_group": "P6_3/mmc", "share_of_atoms": 0.3, "formation_energy_eV_per_atom": -0.167, "structure_is_from": "the Materials Project"}, {"formula": "Ni", "share_of_atoms": 0.1}], "energy_above_that_mixture_meV_per_atom": 84}, "notes_on_the_results": {"notes": ["Through its 7 H, Pr shares edges with 3 Mg and 3 Ni, and corners with 6 Pr and 9 Ni. Through its 3 H, Mg shares edges with 3 Pr, and corners with 6 Ni. Through its 3 H, Ni1 shares edges with 3 Pr, and corners with 3 Mg and 3 Ni (Ni–H–Ni 123 to 127°). Through their 2 H, Ni2 and Ni3 each share corners with 3 Pr, 1 Mg and 3 Ni (Ni–H–Ni 107 to 127°).", "The formation energy is relative to double hcp Pr, hcp Mg, ferromagnetic fcc Ni and H₂ molecules.", "The relaxed crystal is itself among the listed phases, one built by analogy with a form of CeMgNi₄H₄.", "DFT often gives a metal weak moments, outside its 4f shells, that the real one lacks, so this one's may not be real. In the real crystal, ordered 4f spins can induce such weak moments, and set their order.", "It has no gap, as the valence and conduction bands overlap, by at least 0.45 eV."]}, "run_times": {"relaxation_and_ground_state": ["The learned potential PET-OMat, first guess at the structure, which DFT may not use (20 atoms): 10 s on 4 vCPUs (AMD EPYC).", "Our DFT code, r²SCAN single point, 2 runs (20 atoms): 33 s (180 k-points, light settings) and 41 s (75 k-points, spin-polarised) on 4 vCPUs (AMD EPYC).", "Our DFT code, r²SCAN single point, 62 runs (spin-polarised): from 21 s (20 atoms, 192 k-points, light settings) to 4.0 min (40 atoms, 210 k-points) on 16 vCPUs, summing to 62 min.", "Our DFT code, r²SCAN relaxation, 2 runs (spin-polarised): 51 s (20 atoms, 200 k-points, 6 steps) and 2.1 min (40 atoms, 210 k-points, 5 steps) on 16 vCPUs (AMD EPYC).", "Our DFT code, r²SCAN single point with band energies, 2 runs (40 atoms, 210 k-points, spin-polarised): 97 s (bands at 29 k-points) and 5.5 min (bands at 138 k-points) on 16 vCPUs (AMD EPYC).", "Together these used 19 vCPU-hours."]}}